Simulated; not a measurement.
{"formula": "SrPt2Ga4", "space_group": "Pnma", "property": "orbital make-up of the electronic states", "method": {"name": "r²SCAN, with Löwdin's projections of the states", "program": "our DFT code", "known_error": "In our tests on 61 crystals, our DFT code and VASP agreed within 0.05 eV on a centre and 1 point on a share nine times in ten, but another choice of orbitals often changes a share by 10 to 60% of itself, and typically moves a centre by 0.1 eV, or by 0.3 for an early metal's d and 0.7 for a metal's p."}, "notes": ["Our DFT code projects the states on free atoms' orbitals, made orthogonal by Löwdin's method, and our own script averages over energy, so counts and shares are approximate.", "A shell's centre is the mean energy of the middle 80% of its filled states, over all its element's atoms, and its marks are the means around their 10% and 90% points. Its count includes its share of the bonds, so a formally empty shell has one too.", "Energies are from the Fermi level, and states are counted down to −12 eV, or −17 for Ga 4s and Ga 4p. A shell may have gaps between its marks, so its centre is a mean and needn't be a level. Weight in a distant band can pull a mark far out, and the centre too.", "Densities of states are of both spins, and are converged to about 5%, except beside narrow peaks and in dips. Those at the Fermi level are averaged over about 0.1 eV, so beside a steep edge they take in its tail.", "The rest of the states lies in shells that aren't named, such as most elements' outer s, or in no orbital, as between the atoms. Most metals' empty p shells aren't projected on, so their neighbours' counts and shares take in part of that weight.", "The empty d shell of Sr is projected on for the shares, and not for the counts.", "The d shell of Sr is wide enough to take in part of the neighbours' states, so its weight at the Fermi level can be too high.", "These states are calculated without spin–orbit coupling, which would split Pt 5d."], "structure": {"cell": {"a": 17.333, "b": 4.404, "c": 6.707}, "sites": [["Sr", "4c", 0.1391, 0.25, 0.0112], ["Pt", "4c", 0.2148, 0.25, 0.522], ["Pt", "4c", 0.465, 0.25, 0.7563], ["Ga", "4c", 0.0697, 0.25, 0.4795], ["Ga", "4c", 0.3099, 0.25, 0.2196], ["Ga", "4c", 0.3145, 0.25, 0.8206], ["Ga", "4c", 0.4633, 0.25, 0.3326]], "relaxed_in": "r²SCAN", "starting_structure": "a calculated one from the Alexandria database"}, "values": {"filled_shells": {"Pt 5d": {"electrons_per_atom": 9.0, "centre_eV": -3.63, "lower_mark_eV": -5.3, "upper_mark_eV": -2.1}, "Ga 4s": {"electrons_per_atom": 1.2, "centre_eV": -6.34, "lower_mark_eV": -9.2, "upper_mark_eV": -1.6}, "Ga 4p": {"electrons_per_atom": 2.1, "centre_eV": -3.37, "lower_mark_eV": -7.7, "upper_mark_eV": -0.5}}, "states_at_the_fermi_level_per_eV_per_atom": 0.37, "mean_states_per_eV_per_atom_in_ranges_from_the_fermi_level": {"−1.5 to 0 eV": 0.42, "−0.3 to 0 eV": 0.39, "0 to 0.3 eV": 0.36, "0 to 1.5 eV": 0.3}, "shares_at_the_fermi_level_percent": {"Ga 4p": 52, "Pt 5d": 17, "Sr 4d": 14, "Ga 4s": 10, "the rest": 6}, "states_at_the_fermi_level_per_eV_per_atom_of_its_element": {"Sr 4d": 0.37, "Pt 5d": 0.22, "Ga 4s": 0.068, "Ga 4p": 0.34}}, "ground_state": {"method": "r²SCAN", "program": "our DFT code", "energy_above_hull_meV_per_atom": 50, "magnetic_order": "none"}, "notes_on_the_results": {"notes": ["Within 1.5 eV of the Fermi level the density of states, per eV and atom and averaged over about 0.1 eV, is highest (0.48) at −0.50 eV. Within 1.5 eV of the Fermi level it is lowest (0.23) at +1.30 eV."]}, "run_times": {"this_property": ["Our DFT code, r²SCAN single point with density of states, 2 runs (28 atoms, 144 k-points, 600-point k-mesh for the density of states): 3.3 to 4.4 min each on 16 vCPUs (Intel Xeon).", "Of these, the runs added for the analysis of the shells (methods run: r²SCAN) used 71 vCPU-minutes.", "Of these, the runs added for the analysis of the Fermi level (methods run: r²SCAN) used 53 vCPU-minutes.", "A calculation may also rest on runs that weren't added for it."]}}